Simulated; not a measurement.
{"material": "AlAs₀.₈₁₂₅P₀.₁₈₇₅/Ge on Ge(110)", "family": "junctions between semiconductors of different families", "design": {"substrate": "Ge", "face": "110", "first": "AlAs0.8125P0.1875", "second": "Ge"}, "junction": "AlAs₀.₈₁₂₅P₀.₁₈₇₅/Ge on Ge(110)", "substrate": "Ge", "face": "110", "method": "VASP. Each layer is strained to the substrate's lattice and relaxed in r²SCAN+rVV10. Its band edges are HSE06's, plus the shift that spin–orbit coupling gives the valence edge in r²SCAN. A superlattice of the two, relaxed in r²SCAN, lines them up. An alloy's conduction edge is the centre of its lowest unfolded valley. Its valence edge comes from the centre of its cell's three top levels, split again by the standard three-band formula, with its parents' calculated splitting under this strain and the cell's own strength of spin–orbit coupling.", "check_against_measurements": {"summary": "Against 14 measured junctions between families, the barrier for holes missed by 0.38 eV on average and by up to 0.75. Ten have germanium or its tin alloy as one side, six of them from one laboratory, and all ten steps came out too large in size. Only two join a III–V to a II–VI, and both came out about 0.2 eV too small. The other two, with silicon and copper chloride, came out 0.6 eV too small, and silicon-rich layers were left out of these rules after that was seen. Ten were measured on (001), where the offset depends on the interface's make-up, and all were calculated on (110). Barriers for electrons missed by 0.34 on average, their changes were no better than predicting none, and the gaps weren't scored.", "properties": {"barrier for holes": {"bar": "missed, with values 0.38 eV off on average against a bar of 0.34, though its error in a change is 0.17 where predicting no change has 0.49", "least_change_taken_as_resolved": "0.65 eV"}}, "failed": {"barrier for electrons": "an error in a change of 0.34 eV, against a bar of 0.17 and 0.33 for predicting no change"}}, "limits": "The atoms are at rest and the interfaces abrupt. Each layer is taken as coherent and uniform, whether or not it could be grown so. This method's gaps are mostly too small, by up to about 0.3 eV in cubic III–V compounds, 0.5 in cubic II–VI ones and 0.9 in ZnO, so it can close a narrow gap that is really open. Real interfaces between families mix and dope each other, which is left out. Against the centre of the top levels in cells of 256 atoms, in r²SCAN without spin–orbit coupling, an alloy's valence edge was mostly within 0.04 eV, but up to 0.12 too low in alloys of very unlike anions, whose highest, partly localised level lay up to 0.18 above it. The small cell also mixes the valleys, so the conduction edge can lie 0.3 eV above the cell's lowest level, and is then uncertain by about 0.1.", "definition": "A barrier is the step in energy that a carrier meets in passing from the first layer into the second, as the mean of the superlattice's two interfaces. For electrons it is the second layer's conduction edge less the first's, and for holes the first layer's valence edge less the second's.", "barriers_eV": {"HSE06": {"electrons": 0.068, "holes": -1.316}, "HSE06 with spin–orbit coupling": {"electrons": 0.068, "holes": -1.339}}, "alignment_as_calculated": "of type II, with electrons in the first layer and holes in the second, whose edges lie 0.65 eV apart (within the method's error of touching), though its smaller barrier is near enough to zero for the method's error to change the type", "first_layer": {"material": "AlAs0.8125P0.1875", "cell": "one special quasirandom structure of 32 atoms", "unstrained_a_by_Vegards_law_A": 5.628, "mean_strain_in_plane_percent": 0.39, "strain_along_growth_axis_percent": -0.26, "mean_tensile_stress_in_plane_GPa": 0.7, "mean_bond_lengths_A": {"Al–As": 2.453, "Al–P": 2.391}, "band_gap_eV": {"HSE06": 2.059, "HSE06 with spin–orbit coupling": 1.987}, "HSE06_valleys_above_conduction_edge_eV": {"X": [0.0, 0.0, 0.01], "Δ": [0.14, 0.14, 0.17], "L": [0.86, 0.86, 0.92, 0.92], "Γ": [0.97]}, "splitting_of_top_two_valence_bands_from_its_parents_under_this_strain_eV": 0.032, "small_cells_own_highest_level_above_the_valence_edge_eV": 0.001, "structure_before_relaxing": {"cell_A": [[7.99, 0.0, 0.0], [0.0, 11.3, 0.0], [0.0, 0.0, 7.941]], "symbols": ["Al", "As", "Al", "As", "Al", "As", "Al", "As", "Al", "As", "Al", "As", "Al", "As", "Al", "P", "Al", "As", "Al", "As", "Al", "As", "Al", "P", "Al", "As", "Al", "As", "Al", "As", "Al", "P"], "positions_A": [[0.0, 0.0, 0.993], [0.0, 1.412, 2.978], [1.998, 2.825, 2.978], [1.998, 4.238, 0.993], [0.0, 0.0, 4.963], [0.0, 1.412, 6.948], [1.998, 2.825, 6.948], [1.998, 4.238, 4.963], [0.0, 5.65, 0.993], [0.0, 7.062, 2.978], [1.998, 8.475, 2.978], [1.998, 9.888, 0.993], [0.0, 5.65, 4.963], [0.0, 7.062, 6.948], [1.998, 8.475, 6.948], [1.998, 9.888, 4.963], [3.995, 0.0, 0.993], [3.995, 1.412, 2.978], [5.993, 2.825, 2.978], [5.993, 4.238, 0.993], [3.995, 0.0, 4.963], [3.995, 1.412, 6.948], [5.993, 2.825, 6.948], [5.993, 4.238, 4.963], [3.995, 5.65, 0.993], [3.995, 7.062, 2.978], [5.993, 8.475, 2.978], [5.993, 9.888, 0.993], [3.995, 5.65, 4.963], [3.995, 7.062, 6.948], [5.993, 8.475, 6.948], [5.993, 9.888, 4.963]]}, "structure_after_relaxing": {"cell_A": [[7.99, 0.0, 0.0], [0.0, 11.3, 0.0], [0.0, 0.0, 7.938]], "symbols": ["Al", "As", "Al", "As", "Al", "As", "Al", "As", "Al", "As", "Al", "As", "Al", "As", "Al", "P", "Al", "As", "Al", "As", "Al", "As", "Al", "P", "Al", "As", "Al", "As", "Al", "As", "Al", "P"], "positions_A": [[-0.007, 0.008, 0.992], [-0.009, 1.403, 3.001], [1.998, 2.809, 2.986], [1.998, 4.241, 0.992], [-0.0, -0.072, 4.962], [-0.009, 1.403, 6.922], [1.998, 2.809, 6.937], [1.998, 4.243, 4.962], [-0.002, 5.67, 0.992], [-0.006, 7.077, 2.999], [1.998, 8.498, 3.029], [1.998, 9.888, 0.992], [-0.043, 5.615, 4.962], [-0.006, 7.077, 6.924], [1.998, 8.498, 6.894], [1.998, 9.891, 4.962], [4.002, 0.008, 0.992], [4.004, 1.403, 3.001], [5.993, 2.846, 3.026], [5.993, 4.239, 0.992], [3.995, -0.072, 4.962], [4.004, 1.403, 6.922], [5.993, 2.846, 6.898], [5.993, 4.239, 4.962], [3.998, 5.67, 0.992], [4.002, 7.077, 2.999], [5.993, 8.507, 3.022], [5.993, 9.887, 0.992], [4.038, 5.615, 4.962], [4.002, 7.077, 6.924], [5.993, 8.507, 6.901], [5.993, 9.892, 4.962]]}}, "second_layer": {"material": "Ge", "cell": "four atoms", "unstrained_a_by_Vegards_law_A": 5.65, "mean_strain_in_plane_percent": 0.0, "strain_along_growth_axis_percent": -0.0, "mean_tensile_stress_in_plane_GPa": -0.1, "mean_bond_lengths_A": {"Ge–Ge": 2.447}, "band_gap_eV": {"HSE06": 0.812, "HSE06 with spin–orbit coupling": 0.716}, "HSE06_valleys_above_conduction_edge_eV": {"L": [-0.0, -0.0, 0.0, 0.0], "Γ": [0.09], "Δ": [0.24, 0.24, 0.24], "X": [0.44, 0.44, 0.44]}, "r2SCAN_splitting_of_top_two_valence_bands_eV": 0.0, "structure_before_relaxing": {"cell_A": [[3.995, 0.0, 0.0], [0.0, 5.65, 0.0], [0.0, 0.0, 3.995]], "symbols": ["Ge", "Ge", "Ge", "Ge"], "positions_A": [[0.0, 0.0, 0.999], [0.0, 1.412, 2.996], [1.998, 2.825, 2.996], [1.998, 4.238, 0.999]]}, "structure_after_relaxing": {"cell_A": [[3.995, 0.0, 0.0], [0.0, 5.65, 0.0], [0.0, 0.0, 3.995]], "symbols": ["Ge", "Ge", "Ge", "Ge"], "positions_A": [[0.0, 0.0, 0.999], [0.0, 1.412, 2.996], [1.998, 2.825, 2.996], [1.998, 4.238, 0.999]]}}, "superlattice_before_relaxing": {"cell_A": [[7.99, 0.0, 0.0], [0.0, 11.3, 0.0], [0.0, 0.0, 31.858]], "symbols": ["Al", "As", "Al", "As", "Al", "As", "Al", "As", "Al", "As", "Al", "As", "Al", "As", "Al", "P", "Al", "As", "Al", "As", "Al", "As", "Al", "P", "Al", "As", "Al", "As", "Al", "As", "Al", "P", "Al", "As", "Al", "As", "Al", "As", "Al", "As", "Al", "As", "Al", "As", "Al", "As", "Al", "P", "Al", "As", "Al", "As", "Al", "As", "Al", "P", "Al", "As", "Al", "As", "Al", "As", "Al", "P", "Ge", "Ge", "Ge", "Ge", "Ge", "Ge", "Ge", "Ge", "Ge", "Ge", "Ge", "Ge", "Ge", "Ge", "Ge", "Ge", "Ge", "Ge", "Ge", "Ge", "Ge", "Ge", "Ge", "Ge", "Ge", "Ge", "Ge", "Ge", "Ge", "Ge", "Ge", "Ge", "Ge", "Ge", "Ge", "Ge", "Ge", "Ge", "Ge", "Ge", "Ge", "Ge", "Ge", "Ge", "Ge", "Ge", "Ge", "Ge", "Ge", "Ge", "Ge", "Ge", "Ge", "Ge", "Ge", "Ge", "Ge", "Ge", "Ge", "Ge", "Ge", "Ge", "Ge", "Ge"], "positions_A": [[7.984, 0.008, 0.992], [7.982, 1.403, 3.001], [1.998, 2.809, 2.986], [1.998, 4.241, 0.992], [7.99, 11.228, 4.962], [7.982, 1.403, 6.922], [1.998, 2.809, 6.937], [1.998, 4.243, 4.962], [7.988, 5.67, 0.992], [7.984, 7.077, 2.999], [1.998, 8.498, 3.029], [1.998, 9.888, 0.992], [7.947, 5.615, 4.962], [7.984, 7.077, 6.924], [1.998, 8.498, 6.894], [1.998, 9.891, 4.962], [4.002, 0.008, 0.992], [4.004, 1.403, 3.001], [5.993, 2.846, 3.026], [5.993, 4.239, 0.992], [3.995, 11.228, 4.962], [4.004, 1.403, 6.922], [5.993, 2.846, 6.898], [5.993, 4.239, 4.962], [3.998, 5.67, 0.992], [4.002, 7.077, 2.999], [5.993, 8.507, 3.022], [5.993, 9.887, 0.992], [4.038, 5.615, 4.962], [4.002, 7.077, 6.924], [5.993, 8.507, 6.901], [5.993, 9.892, 4.962], [7.984, 0.008, 8.931], [7.982, 1.403, 10.939], [1.998, 2.809, 10.924], [1.998, 4.241, 8.931], [7.99, 11.228, 12.9], [7.982, 1.403, 14.861], [1.998, 2.809, 14.876], [1.998, 4.243, 12.9], [7.988, 5.67, 8.931], [7.984, 7.077, 10.937], [1.998, 8.498, 10.967], [1.998, 9.888, 8.931], [7.947, 5.615, 12.9], [7.984, 7.077, 14.863], [1.998, 8.498, 14.833], [1.998, 9.891, 12.9], [4.002, 0.008, 8.931], [4.004, 1.403, 10.939], [5.993, 2.846, 10.964], [5.993, 4.239, 8.931], [3.995, 11.228, 12.9], [4.004, 1.403, 14.861], [5.993, 2.846, 14.836], [5.993, 4.239, 12.9], [3.998, 5.67, 8.931], [4.002, 7.077, 10.937], [5.993, 8.507, 10.961], [5.993, 9.887, 8.931], [4.038, 5.615, 12.9], [4.002, 7.077, 14.863], [5.993, 8.507, 14.839], [5.993, 9.892, 12.9], [7.99, 0.0, 16.876], [7.99, 1.412, 18.873], [1.998, 2.825, 18.873], [1.998, 4.238, 16.876], [7.99, 0.0, 20.871], [7.99, 1.412, 22.868], [1.998, 2.825, 22.868], [1.998, 4.238, 20.871], [7.99, 0.0, 24.866], [7.99, 1.412, 26.864], [1.998, 2.825, 26.864], [1.998, 4.238, 24.866], [7.99, 0.0, 28.861], [7.99, 1.412, 30.859], [1.998, 2.825, 30.859], [1.998, 4.238, 28.861], [7.99, 5.65, 16.876], [7.99, 7.062, 18.873], [1.998, 8.475, 18.873], [1.998, 9.888, 16.876], [7.99, 5.65, 20.871], [7.99, 7.062, 22.868], [1.998, 8.475, 22.868], [1.998, 9.888, 20.871], [7.99, 5.65, 24.866], [7.99, 7.062, 26.864], [1.998, 8.475, 26.864], [1.998, 9.888, 24.866], [7.99, 5.65, 28.861], [7.99, 7.062, 30.859], [1.998, 8.475, 30.859], [1.998, 9.888, 28.861], [3.995, 0.0, 16.876], [3.995, 1.412, 18.873], [5.993, 2.825, 18.873], [5.993, 4.238, 16.876], [3.995, 0.0, 20.871], [3.995, 1.412, 22.868], [5.993, 2.825, 22.868], [5.993, 4.238, 20.871], [3.995, 0.0, 24.866], [3.995, 1.412, 26.864], [5.993, 2.825, 26.864], [5.993, 4.238, 24.866], [3.995, 0.0, 28.861], [3.995, 1.412, 30.859], [5.993, 2.825, 30.859], [5.993, 4.238, 28.861], [3.995, 5.65, 16.876], [3.995, 7.062, 18.873], [5.993, 8.475, 18.873], [5.993, 9.888, 16.876], [3.995, 5.65, 20.871], [3.995, 7.062, 22.868], [5.993, 8.475, 22.868], [5.993, 9.888, 20.871], [3.995, 5.65, 24.866], [3.995, 7.062, 26.864], [5.993, 8.475, 26.864], [5.993, 9.888, 24.866], [3.995, 5.65, 28.861], [3.995, 7.062, 30.859], [5.993, 8.475, 30.859], [5.993, 9.888, 28.861]]}, "superlattice_after_relaxing": {"cell_A": [[7.99, 0.0, 0.0], [0.0, 11.3, 0.0], [0.0, 0.0, 31.858]], "symbols": ["Al", "As", "Al", "As", "Al", "As", "Al", "As", "Al", "As", "Al", "As", "Al", "As", "Al", "P", "Al", "As", "Al", "As", "Al", "As", "Al", "P", "Al", "As", "Al", "As", "Al", "As", "Al", "P", "Al", "As", "Al", "As", "Al", "As", "Al", "As", "Al", "As", "Al", "As", "Al", "As", "Al", "P", "Al", "As", "Al", "As", "Al", "As", "Al", "P", "Al", "As", "Al", "As", "Al", "As", "Al", "P", "Ge", "Ge", "Ge", "Ge", "Ge", "Ge", "Ge", "Ge", "Ge", "Ge", "Ge", "Ge", "Ge", "Ge", "Ge", "Ge", "Ge", "Ge", "Ge", "Ge", "Ge", "Ge", "Ge", "Ge", "Ge", "Ge", "Ge", "Ge", "Ge", "Ge", "Ge", "Ge", "Ge", "Ge", "Ge", "Ge", "Ge", "Ge", "Ge", "Ge", "Ge", "Ge", "Ge", "Ge", "Ge", "Ge", "Ge", "Ge", "Ge", "Ge", "Ge", "Ge", "Ge", "Ge", "Ge", "Ge", "Ge", "Ge", "Ge", "Ge", "Ge", "Ge", "Ge", "Ge"], "positions_A": [[7.988, -0.038, 0.995], [7.98, 1.312, 3.034], [1.998, 2.708, 2.997], [1.998, 4.181, 1.028], [7.99, 11.141, 4.987], [7.982, 1.322, 6.938], [1.998, 2.727, 6.936], [1.998, 4.161, 4.961], [7.99, 5.616, 1.005], [7.982, 6.992, 3.034], [1.998, 8.402, 3.055], [1.998, 9.833, 1.044], [7.947, 5.529, 4.985], [7.984, 6.995, 6.941], [1.998, 8.413, 6.901], [1.998, 9.809, 4.975], [3.998, -0.038, 0.995], [4.005, 1.312, 3.034], [5.993, 2.748, 3.051], [5.993, 4.183, 1.046], [3.995, 11.141, 4.987], [4.003, 1.322, 6.938], [5.993, 2.761, 6.903], [5.993, 4.156, 4.973], [3.996, 5.616, 1.005], [4.003, 6.992, 3.034], [5.993, 8.417, 3.041], [5.993, 9.834, 1.028], [4.039, 5.529, 4.985], [4.001, 6.995, 6.941], [5.993, 8.421, 6.906], [5.993, 9.81, 4.973], [7.984, -0.075, 8.94], [7.982, 1.322, 10.946], [1.998, 2.726, 10.911], [1.998, 4.159, 8.924], [7.99, 11.131, 12.896], [7.982, 1.337, 14.841], [1.998, 2.754, 14.878], [1.998, 4.156, 12.878], [7.988, 5.585, 8.94], [7.984, 6.995, 10.944], [1.998, 8.412, 10.949], [1.998, 9.807, 8.925], [7.947, 5.519, 12.897], [7.983, 7.016, 14.841], [1.998, 8.449, 14.82], [1.998, 9.805, 12.865], [4.001, -0.075, 8.94], [4.003, 1.322, 10.946], [5.993, 2.76, 10.946], [5.993, 4.158, 8.925], [3.995, 11.131, 12.896], [4.004, 1.337, 14.841], [5.993, 2.795, 14.824], [5.993, 4.152, 12.867], [3.997, 5.585, 8.94], [4.001, 6.995, 10.944], [5.993, 8.42, 10.944], [5.993, 9.807, 8.925], [4.038, 5.519, 12.897], [4.003, 7.016, 14.841], [5.993, 8.463, 14.833], [5.993, 9.805, 12.868], [7.988, 0.023, 16.924], [7.992, 1.518, 18.861], [1.998, 2.934, 18.875], [1.998, 4.262, 16.826], [7.99, 0.091, 20.854], [7.99, 1.502, 22.854], [1.998, 2.915, 22.872], [1.998, 4.328, 20.877], [7.99, 0.092, 24.854], [7.99, 1.503, 26.85], [1.998, 2.916, 26.87], [1.998, 4.328, 24.87], [7.99, 0.106, 28.852], [7.992, 1.445, 30.892], [1.998, 2.856, 30.806], [1.998, 4.344, 28.863], [7.99, 5.678, 16.913], [7.991, 7.163, 18.86], [1.998, 8.578, 18.86], [1.998, 9.912, 16.811], [7.991, 5.74, 20.855], [7.99, 7.153, 22.854], [1.998, 8.567, 22.867], [1.998, 9.977, 20.865], [7.99, 5.742, 24.854], [7.99, 7.154, 26.851], [1.998, 8.568, 26.873], [1.998, 9.978, 24.869], [7.991, 5.756, 28.851], [7.992, 7.089, 30.894], [1.998, 8.501, 30.821], [1.998, 9.992, 28.873], [3.998, 0.023, 16.924], [3.994, 1.518, 18.861], [5.993, 2.931, 18.861], [5.993, 4.263, 16.809], [3.996, 0.091, 20.854], [3.995, 1.502, 22.854], [5.993, 2.916, 22.867], [5.993, 4.327, 20.867], [3.996, 0.092, 24.854], [3.995, 1.503, 26.851], [5.993, 2.917, 26.873], [5.993, 4.328, 24.87], [3.996, 0.106, 28.852], [3.993, 1.445, 30.892], [5.993, 2.853, 30.82], [5.993, 4.343, 28.871], [3.996, 5.678, 16.913], [3.994, 7.163, 18.86], [5.993, 8.574, 18.866], [5.993, 9.913, 16.825], [3.995, 5.74, 20.855], [3.996, 7.153, 22.854], [5.993, 8.567, 22.868], [5.993, 9.976, 20.868], [3.995, 5.742, 24.854], [3.995, 7.154, 26.851], [5.993, 8.568, 26.872], [5.993, 9.978, 24.869], [3.995, 5.756, 28.851], [3.994, 7.089, 30.894], [5.993, 8.496, 30.813], [5.993, 9.992, 28.87]]}, "run_times": ["r²SCAN+rVV10 relaxation of a strained layer in VASP, 2 runs (4 to 32 atoms): 65 to 972 s each on 16 vCPUs (AMD EPYC, Intel Xeon).", "r²SCAN and HSE06 levels of a strained layer in VASP, 2 runs (4 to 32 atoms): 246 to 460 s each on 16 vCPUs (AMD EPYC, Intel Xeon).", "r²SCAN levels of a strained layer, without and with spin–orbit coupling, in VASP, 2 runs (4 to 32 atoms): 62 to 373 s each on 16 vCPUs (AMD EPYC, Intel Xeon).", "r²SCAN relaxation of the superlattice in VASP (128 atoms): 1,198 s on 60 vCPUs (AMD EPYC)."]}